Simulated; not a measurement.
{"formula": "CaLaPd2", "space_group": "Pmc2_1", "property": "relaxed structure and formation energy", "method": {"name": "r²SCAN", "program": "dft", "known_error": "On alloys and other crystals with few anions or none in our tests, it missed measured formation enthalpies by 0.05 eV per atom and volumes by 1.5% on average. Its competing phases and elements may have used any of our builds. Put on one zero, their energies agreed within 0.13 meV per atom in nine of ten, but about one magnetic run in fifty ended in another state."}, "notes": ["A learned potential took the relaxation's first steps, and DFT finished it. No distortion of lower symmetry was looked for, except any that an order of spins or orbitals brings, so the crystal may be unstable against one.", "The hull is built from a list of measured and predicted phases of these elements, in the same method. Most of those were relaxed by a learned potential and then loosely by DFT, which in a few left the potential's cell as it was.", "In our tests the cohesive energies of 22 transition metals missed by 0.4 eV per atom on average, and a compound carries its elements' errors in proportion.", "The states at the Fermi level are averaged over about 0.1 eV.", "A label such as Pd1 counts that element's sites, in the structure's order.", "The formation energy is relative to fcc Ca, double hcp La and fcc Pd (ferromagnetic in r²SCAN, unlike the real metal; the moments lower that metal by about 10 meV per Pd atom)."], "structure": {"cell": {"a": 4.485, "b": 5.816, "c": 7.486}, "sites": [["Ca", "2a", 0, 0.1119, 0], ["La", "2b", 0.5, 0.3863, 0.3643], ["Pd", "2a", 0, 0.3884, 0.6441], ["Pd", "2b", 0.5, 0.0996, 0.7226]], "relaxed_in": "r²SCAN", "before_relaxation": {"source": "a calculated one, made by putting other elements into a structure from the Materials Project or the Crystallography Open Database and relaxing it with the learned potential PET-OMat", "space_group": "Pmc2_1", "cell": {"a": 4.546, "b": 5.839, "c": 7.468}, "sites": [["Ca", "2a", 0, 0.1095, 0], ["La", "2b", 0.5, 0.3888, 0.366], ["Pd", "2a", 0, 0.394, 0.6435], ["Pd", "2b", 0.5, 0.1042, 0.7218]]}}, "values": {"formation_energy_eV_per_atom": -0.779, "energy_above_hull_meV_per_atom": 8, "cohesive_energy_eV_per_atom": 4.33, "band_gap_eV": 0.0, "states_at_fermi_level_per_eV_per_atom": 0.64, "unenhanced_sommerfeld_coefficient_mJ_per_K2_per_mol_of_atoms": 1.51, "density_g_per_cm3": 6.66, "volume_Å3_per_atom": 24.41, "magnetic_order": "none", "dimensions_of_bonding": 3, "is_polar": true, "nearest_neighbours_Å": {"Pd–Pd": 2.86, "La–Pd": 3.02, "Ca–Pd": 3.05}, "neighbours": {"Ca": "7 Pd at 3.05 to 3.11 Å", "La": "7 Pd at 3.02 to 3.17 Å, 6 Ca (2 at 3.80, 2 at 3.82 and 2 at 3.87 Å) and 2 La at 3.97 Å", "Pd1": "2 Pd at 2.86 Å, 4 La (2 at 3.07 and 2 at 3.08 Å) and 3 Ca (2 at 3.10 and 1 at 3.11 Å)", "Pd2": "2 Pd at 2.86 Å, 3 La (1 at 3.02, 1 at 3.16 and 1 at 3.17 Å) and 4 Ca (2 at 3.05 and 2 at 3.06 Å)"}, "shortest_distances_of_other_pairs_Å": {"Ca–Ca": 3.96}, "lowest_mixture_of_other_formulas": [{"formula": "Ca3Pd2", "space_group": "R-3", "share_of_atoms": 0.417, "formation_energy_eV_per_atom": -0.621, "structure_is_from": "the Materials Project"}, {"formula": "La3Pd5", "space_group": "Fdd2", "share_of_atoms": 0.333, "formation_energy_eV_per_atom": -0.879, "structure_is_by_analogy": true}, {"formula": "LaPd", "space_group": "Cmcm", "share_of_atoms": 0.25, "formation_energy_eV_per_atom": -0.844, "structure_is_from": "the Materials Project"}], "energy_above_that_mixture_meV_per_atom": -16}, "notes_on_the_results": {"notes": ["The crystal lies 8 meV per atom above another structure of this formula, one from Alexandria in space group Amm2. That structure has a formation energy of −0.787 eV per atom and 24.5 Å³ per atom, and is listed with 4 atoms in its primitive cell. On its own mesh of k-points, that structure's gap is zero in r²SCAN.", "No lower state came from starting with parallel or opposed spins."]}, "run_times": {"relaxation_and_ground_state": ["The learned potential PET-MAD, first guess at the structure, which DFT may not use (8 atoms): 14 s on 4 vCPUs (AMD EPYC).", "r²SCAN single point, 9 runs (8 atoms): from 14 s (160 k-points, light settings) to 40 s (480 k-points) on 4 vCPUs (AMD EPYC), summing to 3.6 min.", "r²SCAN single point, 4 runs (16 atoms, spin-polarised, light settings): from 15 s (90 k-points) to 22 s (80 k-points) on 16 vCPUs (AMD EPYC), summing to 77 s.", "r²SCAN relaxation (8 atoms, 200 k-points, 5 steps): 13 s on 16 vCPUs (AMD EPYC).", "r²SCAN single point with band energies (8 atoms, 240 k-points, bands at 212 k-points): 13 s on 16 vCPUs (AMD EPYC).", "Together these used 43 vCPU-minutes."]}}